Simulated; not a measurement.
{"formula": "Ho3Pd4Ge4", "space_group": "Immm", "property": "phonon-limited electrical resistivity", "method": {"name": "Harmonic phonons and their coupling to the electrons by linear response in r²SCAN, without spin–orbit coupling, and then the Boltzmann equation, whose result our own script scales to the converged plasma energy", "program": "our DFT code", "known_error": "In our tests it gave 0.35 to 1.6 times the measured resistivities of 37 compounds, and typically 0.85 times, but no crystal in those tests has 4f moments."}, "notes": ["The mesh of phonons stands for a supercell 12 Å wide. The electrons' smearing of 0.4 eV, with which the phonons were calculated, can hide a weak charge-density wave. For the sums over the Fermi surface, the phonons and their coupling were interpolated onto a much denser mesh.", "The resistivity that is given without an axis is the inverse of the conductivity's mean over directions, the mean free path is a mean too, and the plasma energy a root mean square.", "The 4f moments of Ho, which would scatter the carriers too, are left out.", "In our tests on 20 superconductors, λ in r²SCAN was typically 1.5 times the value inferred from experiment.", "The remaining notes are on the crystal's structure and ground state.", "Ho is calculated as trivalent, with its 4f electrons held in the core, so their moment and levels are left out. Its PAW file is pslibrary's, regenerated with an added f projector that was set by agreement with VASP."], "structure": {"cell": {"a": 4.142, "b": 7.043, "c": 13.866}, "sites": [["Ho", "2a", 0, 0, 0], ["Ho", "4j", 0.5, 0, 0.3736], ["Pd", "8l", 0, 0.2987, 0.3242], ["Ge", "4h", 0, 0.1876, 0.5], ["Ge", "4i", 0, 0, 0.2177]], "relaxed_in": "r²SCAN", "starting_structure": "a measured one from the Crystallography Open Database"}, "values": {"resistivity_300K_microohm_cm": 74, "resistivity_by_axis_300K_microohm_cm": {"a": 52, "b": 96, "c": 91}, "resistivity_rise_300K_percent_per_K": 0.35, "resistivity_77K_microohm_cm": 14, "resistivity_of_8nm_wire_along_best_of_three_axes_300K_microohm_cm": 68, "current_weighted_mean_free_path_300K_nm": 3.4, "drude_lifetime_300K_fs": 7.0, "electronic_thermal_conductivity_by_wiedemann_franz_300K_W_per_m_K": 9.9, "plasma_energy_eV": 3.1, "plasma_energy_by_axis_eV": {"a": 3.6, "b": 2.7, "c": 2.9}, "root_mean_square_fermi_speed_1e6_m_per_s": 0.33, "states_of_both_spins_at_fermi_level_per_eV_per_atom": 0.6, "electron_phonon_coupling_lambda": 0.6, "transport_electron_phonon_coupling": 0.6, "phonon_energy_below_which_half_of_the_transport_coupling_lies_meV": 12, "phonon_energy_below_which_half_of_the_resistivity_at_77K_lies_meV": 11}, "ground_state": {"method": "r²SCAN", "program": "our DFT code", "energy_above_hull_meV_per_atom": 0, "magnetic_order_without_4f_moments": "none"}, "notes_on_the_results": {"notes": ["In μΩ cm, the resistivity is 1207 times the transport coupling, λ_tr, over the square of the plasma energy in eV, times 0.97 for how fully 300 K excites the phonons, and times 0.99 for the rest: the current favours the states that scatter least, and the bands change within kT of the Fermi level. The rise with temperature and the value at 77 K are by Ziman's formula, which at 77 K lay 10 to 80% above the full Boltzmann equation in our tests.", "The wire is a square one along a, the best of three directions at right angles, whose walls scatter every electron diffusely. Wires in other directions may differ: in our two tests on cubic metals, they gave up to 7% more in NiAl, and about twice as much in ReO₃.", "The mean free path isn't scaled to the converged plasma energy, and its convergence with the mesh for the Fermi surface wasn't checked. With an eighth of the points on the mesh for the Fermi surface, the resistivity comes out within 1%, and the wire's differs by 1%. The density of states on the mesh for the Fermi surface is 5% below the converged one, so λ is probably about as much too low. The figure that is given for the states at the Fermi level is the converged one, and not the mesh's. The phonons' own mesh wasn't refined. The phonons were calculated directly at none of the wavevectors that would double the primitive cell, so an instability there could be missed."]}, "run_times": {"this_property": ["Our DFT code, r²SCAN single point, 2 runs (11 atoms): 12 s (48 k-points) and 62 s (432 k-points) on 4 vCPUs (Intel Xeon).", "Our DFT code, r²SCAN relaxation (11 atoms, 192 k-points, 2 steps): 8 s on 16 vCPUs (AMD EPYC).", "Our DFT code, r²SCAN DFPT electron–phonon coupling with its ground state, Boltzmann resistivity and Eliashberg equations (11 atoms, 243 k-points, 9-point q-mesh, 4,608-point fine k- and q-mesh): 83 min on 60 vCPUs (Intel Xeon).", "Together these used 83 vCPU-hours."]}}